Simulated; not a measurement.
{"formula": "Sr4Bi2O", "space_group": "I4/mmm", "property": "Seebeck coefficient against doping and temperature", "of": {"carriers": "electrons"}, "method": {"name": "Boltzmann equation at a constant relaxation time, on r²SCAN's bands with spin–orbit coupling and without rVV10", "program": "The DFT code and BoltzTraP2 26.3.1", "known_error": "In our tests on 18 doped crystals with gaps under 1 eV in r²SCAN, it missed 76 measured coefficients by 24 μV/K in the median, and nine in ten by under 100. Our checks add no k-points between the lines that a note describes, so a value can occasionally be off by several times what they show, above all where many bands cross near an edge, as in a supercell."}, "notes": ["Each mass is that of one parabolic band with as many electrons and the same conductivity or Seebeck coefficient. Those are of the electrons alone, and count the undoped crystal's own among them.", "The values without an axis are for grains of all orientations side by side.", "While one sign of carrier conducts, the coefficient depends on how the relaxation time changes with energy, and not on its length. The second set of values has scattering in proportion to the density of states, which in doped crystals missed measurements by more, nearly always falling short, and sometimes had the wrong sign.", "Doping only moves the Fermi level in the static crystal's bands, which is crude at 10²¹ per cm³. Phonon drag and polarons are left out, and whether the crystal can be so doped or so heated isn't calculated.", "The remaining notes are on the crystal's structure and ground state.", "Without spin–orbit coupling, the gap in r²SCAN+rVV10 of a compound of Pb, Bi or Po can be far wider than the real one, as it is in PbTe and Bi₂Te₃.", "With spin–orbit coupling a gap in r²SCAN+rVV10 is usually too narrow, so it needn't be nearer the real one than the gap without."], "caution": "Some of these results are doubtful; see the notes after them.", "values": {"net_doping_per_cm3": [1e+18, 1e+19, 1e+20, 1e+21], "seebeck_coefficient_microvolt_per_K": {"300 K": [-332, -153, -51, null], "600 K": [-433, -243, -102, null], "900 K": [-420, -311, -153, null]}, "seebeck_coefficient_with_scattering_by_density_of_states_microvolt_per_K": {"300 K": [-278, -103, -15, null], "600 K": [-366, -177, -38, null], "900 K": [-383, -229, -66, null]}, "seebeck_coefficient_by_axis_microvolt_per_K": {"a": {"300 K": [-330, -151, -50, null], "600 K": [-431, -242, -102, null], "900 K": [-423, -310, -153, null]}, "c": {"300 K": [-344, -165, -56, null], "600 K": [-448, -257, -104, null], "900 K": [-400, -319, -153, null]}}, "conductivity_over_relaxation_time_1e18_per_ohm_m_s": {"300 K": [0.11, 1.1, 7.8, null], "600 K": [0.096, 0.93, 7.5, null], "900 K": [0.096, 0.81, 6.9, null]}, "conductivity_over_relaxation_time_by_axis_1e18_per_ohm_m_s": {"a": {"300 K": [0.15, 1.4, 10, null], "600 K": [0.13, 1.2, 9.9, null], "900 K": [0.13, 1.1, 9.1, null]}, "c": {"300 K": [0.031, 0.31, 2.8, null], "600 K": [0.03, 0.29, 2.6, null], "900 K": [0.032, 0.27, 2.4, null]}}, "undoped_seebeck_coefficient_microvolt_per_K": {"600 K": -81, "900 K": -52}, "undoped_seebeck_coefficient_with_scattering_by_density_of_states_microvolt_per_K": {"600 K": -324, "900 K": -228}, "undoped_seebeck_coefficient_by_axis_microvolt_per_K": {"a": {"600 K": -100, "900 K": -68}, "c": {"600 K": 58, "900 K": 57}}, "undoped_conductivity_over_relaxation_time_1e18_per_ohm_m_s": {"600 K": 0.0022, "900 K": 0.047}, "undoped_conductivity_over_relaxation_time_by_axis_1e18_per_ohm_m_s": {"a": {"600 K": 0.003, "900 K": 0.061}, "c": {"600 K": 0.0008, "900 K": 0.018}}, "undoped_carriers_of_each_sign_per_cm3": {"600 K": 1.3e+16, "900 K": 3.2e+17}, "fermi_level_above_the_conduction_band_bottom_eV": {"300 K": [-0.03, 0.04, 0.22, null], "600 K": [-0.13, 0.0, 0.2, null], "900 K": [-0.25, -0.07, 0.16, null]}, "conductivity_mass_in_electron_masses": {"300 K": [0.25, 0.27, 0.36, null], "600 K": [0.29, 0.3, 0.38, null], "900 K": [0.34, 0.35, 0.41, null]}, "seebeck_mass_in_electron_masses": {"300 K": [0.28, 0.29, 0.37, null], "600 K": [0.31, 0.32, 0.4, null], "900 K": [0.36, 0.37, 0.45, null]}, "highest_power_factor_over_relaxation_time_1e10_W_per_m_K2_s": {"300 K": 3.2, "600 K": 13, "900 K": 27}, "doping_at_that_power_factor_per_cm3": {"300 K": 6e+20, "600 K": 7e+20, "900 K": 8e+20}, "seebeck_coefficient_at_that_power_factor_microvolt_per_K": {"300 K": -32, "600 K": -63, "900 K": -87}, "with_a_coefficient_of_at_least_100_microvolt_per_K": {"highest_power_factor_over_relaxation_time_1e10_W_per_m_K2_s": {"300 K": 2.5, "600 K": 7.8, "900 K": 23}, "doping_at_that_power_factor_per_cm3": {"300 K": 1e+19, "600 K": 1e+20, "900 K": 4e+20}, "seebeck_coefficient_at_that_power_factor_microvolt_per_K": {"300 K": -138, "600 K": -100, "900 K": -101}}, "gap_of_these_bands_eV": 0.74}, "structure": {"cell": {"a": 5, "c": 17.445}, "sites": [["Sr", "4c", 0, 0.5, 0], ["Sr", "4e", 0, 0, 0.1668], ["Bi", "4e", 0, 0, 0.361], ["O", "2a", 0, 0, 0]], "relaxed_in": "r²SCAN+rVV10", "starting_structure": "a calculated one from the Open Quantum Materials Database"}, "ground_state": {"method": "r²SCAN+rVV10", "program": "dft", "energy_above_hull_meV_per_atom": 0, "magnetic_order": "none"}, "notes_on_the_results": {"notes": ["The undoped crystal's own electrons and holes change the coefficient by 10 μV/K or more up to 10¹⁸ per cm³ at 900 K, and the second set's often at heavier doping and lower temperature too. Those values hang on the gap, and on giving electrons and holes the same relaxation time. r²SCAN usually makes a gap too narrow. HSE06 gives these bands a gap of 0.86 eV.", "The bands have a gap of 0.74 eV, against a gap of 1.24 eV without spin–orbit coupling.", "Within 0.3 eV of their bottom, the conduction bands have minima at the zone-boundary point k = (0, 0, 1) (one valley). Here k is in the reciprocal axes of the conventional cell. Valleys with a barrier of under 15 meV between them count as one. Where two bands cross, the interpolation can make the crossing look like a valley.", "The sums count the calculated bands' states within 1.2 eV of the band edges, with BoltzTraP2's limit on the Fermi function's argument (fd._FD_XMAX) set to 60. For the second set, our script finds the mean squared velocity at each energy in bins of 0.005 meV, on up to eight randomly shifted k-meshes.", "BoltzTraP2 interpolated the bands from 238 k-points that symmetry leaves distinct, and misses further points near the edges by about 1 meV. The crystal's lattice planes lie up to 8.7 Å apart, so each k-point near a band edge was put on a line of 12 across the zone, at right angles to those planes. As a check, the sums were repeated with lines of half as many, and with a Fourier series that is smoother from one line to the next, each time with other random shifts. That changes the given tables of Seebeck coefficients and conductivities by 4% or less, with a coefficient's size taken as at least 86 μV/K and at most 500.", "The undoped values hang on the gap, and the coefficient above all on the assumption that electrons and holes have the same relaxation time. At 600 K they hold only for a perfect crystal, since a real one's defects can outnumber so few carriers. At 300 K so few carriers cross the gap that they aren't given.", "A null Seebeck coefficient at one doping is where the Fermi level would lie over 0.5 eV beyond the gap, which wasn't calculated.", "The highest power factor is sought among the dopings of 10¹⁷ to 10²¹ per cm³ that give the coefficient the carriers' own sign, and leave the Fermi level within 0.5 eV of the gap. At 300, 600 and 900 K it is still rising at one of those limits. At 300, 600 and 900 K its coefficient is under 100 μV/K in size, so the carriers' own conduction of heat would leave a poor thermoelectric."]}, "run_times": {"this_property": ["r²SCAN single point, 2 runs (7 atoms): 9 s (75 k-points) and 10 s (243 k-points) on 4 vCPUs (AMD EPYC).", "r²SCAN single point with band energies, 4 runs (7 atoms, 75 k-points): from 5 s (bands at 6 k-points) to 10 s (bands at 50 k-points) on 4 vCPUs (AMD EPYC), summing to 28 s.", "r²SCAN+SOC single point with band energies, 4 runs (7 atoms, 75 k-points): from 11 s (bands at 30 k-points) to 14 s (bands at 47 k-points) on 16 vCPUs (AMD EPYC), summing to 48 s.", "r²SCAN+SOC single point with band energies (7 atoms, 75 k-points, bands at 138 k-points): 4.3 min on 4 vCPUs (Intel Xeon).", "BoltzTraP2, band interpolation and Boltzmann transport, 3 runs (7 atoms, 9 bands): from 17 s to 29 s (both of those: 238 irreducible k-points) on 4 vCPUs (AMD EPYC), summing to 68 s.", "BoltzTraP2, band interpolation and search for valleys (7 atoms, 9 bands, 106 irreducible k-points): 5 s on 4 vCPUs (AMD EPYC).", "Together these used 38 vCPU-minutes."]}}